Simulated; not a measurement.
{"fragment": "CH3CH2CH2CH2", "formula": "C4H9", "face": "η₂-CuAl(001)", "about": "Part of a network of reactions for the thermal atomic layer deposition of CuAl on itself. The slab was cut from the crystal at rev-vdW-DF2's lattice (a = 12.064, b = 4.085, c = 6.914 Å), and is 11.3 Å thick, with its lowest 70% of atoms held and Al and Cu outermost. That cell is monoclinic, with β = 124.9°. In rev-vdW-DF2 it had the lowest surface energy of 43 endings of 6 low-index faces that aren't polar, each in its smallest cell, at chemical potentials midway between those of the film's equilibria with its two neighbouring solids. In rev-vdW-DF2's tests of this slab with Cl, CO and an adatom, a finer k-mesh than the energies' moved an energy of adsorption by up to 0.02 eV (1.6%), a wider cell (where the site was the same) by 0.01 eV (1.1%), and more held layers by 0.05 eV (3.6%), where the percentages are of those energies' mean size. The film is taken to be this form of the crystal, though it may grow in another, or be amorphous.", "method": "Plane-wave PAW DFT. rev-vdW-DF2 made the structures and vibrations, from starts that learned potentials proposed, and r²SCAN+rVV10, optB88-vdW and RPBE are single points on those structures. optB88-vdW is close kin to rev-vdW-DF2, so their agreement shows little, and RPBE has no dispersion, so it binds large fragments too weakly. A star marks what is adsorbed. Each fragment is alone in its cell on a clean face, where a film that grows is crowded and rough. Energies are electronic, with no zero-point energy unless they say so. The slab is Al60Cu55, with its lowest 80 atoms held, in a cell of 1.23 nm² by 30 Å, with a dipole correction. Its k-mesh is 2×2 shifted for structures and 3×3 shifted for energies, which are extrapolated from a Gaussian smearing of 0.2 eV. Each energy had a search for lower electronic states. rev-vdW-DF2's also tested for a magnet, and the other methods have spin only where it found one. Free molecules and solids were relaxed in rev-vdW-DF2 too, in cells and meshes of their own, and each method has one cutoff for them and the slab. Atoms count as bonded within 1.22 times the sum of their covalent radii plus 0.1 Å, and hollows of different stacking aren't told apart. Wavenumbers are with the slab held still, so by the reduced mass the stretch of a bond to one of its atoms is too low, by up to about half where that atom is much the lighter.", "search": "The learned potential PET-MAD relaxed 112 starts, which were made by docking it at random sites. It then tried 64 changes to the lowest. Another learned potential relaxed 144 more starts. DFT relaxed 5 of the proposed structures.", "known_errors": ["Against 9 binding energies of H, O and small molecules on Ru, Rh and Ir, derived from measurements, the mean absolute error was 0.33 eV (29% of the mean size) in rev-vdW-DF2, 0.49 (43%) in r²SCAN+rVV10, 0.33 (29%) in optB88-vdW and 0.29 (25%) in RPBE. In rev-vdW-DF2, all of them were too strong. RPBE's error is mostly that of NH₃ and two alkanes, which it binds too weakly or not at all. In rev-vdW-DF2, 7 differences between them of over 0.2 eV (0.61 on average) were 25% off, and 100% had the right sign. So rev-vdW-DF2 missed our pass mark (0.2 eV and 25%, with differences under 50% off and 85% right in sign). Trends between faces are barely tested. No measured case had a halogen, a precursor or a large ligand, or was on Mo or a compound.", "A random 75 early fragments were searched again, about three times as hard and from another seed. In rev-vdW-DF2 that found a state over 0.1 eV lower (3% of a mean formation energy) in 6 of them, by at most 0.8 eV. The larger ones among them had had about 50 to 65 starts on PET-MAD, where later ones have 112."], "formation_energy_eV": {"reaction": "4 CH4(g) → CH3CH2CH2CH2* + 3.5 H2(g)", "rev-vdW-DF2": 1.74, "r²SCAN+rVV10": 2.05, "optB88-vdW": 1.63, "RPBE": 2.79, "range": "1.16 eV, 57% of their mean size (0.42 eV without RPBE)", "signs": "agree"}, "in_rev-vdW-DF2": {"bonded": "C to 1 Al", "bonds_to_the_slab_Å": {"C1–Al(s)": [2.01]}, "own_bonds_Å": {"C1–C4": 1.52, "C4–C7": 1.53, "C7–C10": 1.53}, "bader_charge_e": -0.74, "bader_charges_e": {"C1": -0.62, "C4": 0.06, "C7": 0.06, "C10": 0.03}, "work_function_eV": {"clean": 4.09, "with_it": 4.05}, "largest_move_of_a_slab_atom_Å": 0.37, "poses_and_their_eV_above_it_on_the_structures_mesh": [["C to 1 Al", 0.0], ["C to 1 Al", 0.02], ["C to 1 Al", 0.07]], "structure_Å": "C1 0.00 0.00 2.20; H2 -0.62 -0.59 2.89; H3 -0.36 1.04 2.27; C4 1.46 -0.08 2.62; H5 1.79 -1.13 2.66; H6 2.11 0.38 1.82; C7 1.82 0.64 3.92; H8 1.23 0.20 4.74; H9 1.51 1.69 3.84; C10 3.31 0.55 4.23; H11 3.91 1.01 3.43; H12 3.64 -0.49 4.34; H13 3.56 1.08 5.17; Al(s) -0.42 -0.64 0.34"}, "run_times": ["a search for a fragment's poses with the learned potential PET-MAD (128 atoms): 1,179 s on 16 vCPUs (Intel Xeon).", "relaxations with a learned potential, and not DFT (128 atoms): 33 s on one shared H100.", "rev-vdW-DF2 relaxation of a slab, 6 runs (115 to 128 atoms): 109 to 497 s each on 16 vCPUs (AMD EPYC, Intel Xeon).", "rev-vdW-DF2 single point on a slab, with a search for lower electronic states, 3 runs (115 to 128 atoms): 36 to 2,194 s each on 16 vCPUs (AMD EPYC, Intel Xeon).", "r²SCAN+rVV10 single point on a slab, with a search for lower electronic states, 2 runs (115 to 128 atoms): 228 to 650 s each on 16 vCPUs (AMD EPYC, Intel Xeon).", "optB88-vdW single point on a slab, with a search for lower electronic states, 2 runs (115 to 128 atoms): 135 to 265 s each on 16 vCPUs (Intel Xeon).", "RPBE single point on a slab, with a search for lower electronic states, 2 runs (115 to 128 atoms): 84 to 85 s each on 16 vCPUs (AMD EPYC, Intel Xeon).", "rev-vdW-DF2 force constants of an adsorbate by finite differences in the DFT code, 3 runs (128 atoms): 619 to 772 s each on 16 vCPUs (AMD EPYC)."]}